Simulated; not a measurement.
{"formula": "Ti3Pd4Al2", "space_group": "C2/m", "property": "magnetic ground state among collinear orders", "method": {"name": "r²SCAN", "program": "dft", "known_error": "On metals with no moment on V to Ni or in an f shell in our tests, it told rightly whether a magnet has a net moment or is an antiferromagnet in 4 of 7, gave moments to 7 of 18 that have no magnetic order, and made weak magnets' moments several times too large. Its competing phases and elements may have used any of our builds. Put on one zero, their energies agreed within 0.13 meV per atom in nine of ten, but about one magnetic run in fifty ended in another state."}, "notes": ["The moments are spins alone, and a site's is that within a sphere whose radius is about 0.4 of its atom's shortest bond.", "A label such as Ti2 counts that element's sites, in the structure's order.", "r²SCAN can give a metal moments that are too large, or that the real one lacks, and can choose the wrong order."], "caution": "Some of these results are doubtful; see the notes after them.", "structure": {"cell": {"a": 7.873, "b": 4.232, "c": 8.234, "beta": 95.33}, "sites": [["Ti", "2a", 0, 0, 0], ["Ti", "4i", 0.3256, 0, 0.4322], ["Pd", "4i", 0.0057, 0, 0.6725], ["Pd", "4i", 0.337, 0, 0.0974], ["Al", "4i", 0.3366, 0, 0.7778]], "relaxed_in": "r²SCAN", "starting_structure": "a calculated one from the Alexandria database"}, "values": {"magnetic_order": "antiferromagnetic", "kind_of_order_is_decided_in_this_method": true, "net_moment_μB_per_formula_unit": 0.0, "site_moments_μB": {"Ti2": [0.68, -0.68]}, "list_of_orders": [{"order": "spins opposed in none of the Ti2–Ti2 pairs at 2.73 Å, half at 2.79 Å and all at 7.41 Å", "energy_meV_per_magnetic_atom": -11.0}, {"order": "the ground state's order (spins opposed in none of the Ti2–Ti2 pairs at 2.73 Å, half at 2.79 Å and none at 7.41 Å)", "energy_meV_per_magnetic_atom": -9.2}, {"order": "spins opposed in none of the Ti2–Ti2 pairs at 2.73 Å, none at 2.79 Å and all at 7.41 Å", "energy_meV_per_magnetic_atom": -5.4}, {"order": "parallel spins", "energy_meV_per_magnetic_atom": 0}, {"order": "spins opposed in all of the Ti2–Ti2 pairs at 2.73 Å, none at 2.79 Å and none at 7.41 Å", "energy_meV_per_magnetic_atom": 1.7}]}, "ground_state": {"method": "r²SCAN", "program": "dft", "energy_above_hull_meV_per_atom": 10}, "notes_on_the_results": {"notes": ["By their coarse meshes of k-points, the list's energies can be several meV off.", "Spins are parallel out to 2.72 Å, and opposed in all of the Ti2–Ti2 pairs at 2.87 Å. The spins form alternating (101) layers, 2.7 Å apart.", "This is the lowest state found from 23 collinear starts. The list's distances and energies, per magnetic atom, are from rougher runs with fewer k-points, on one structure from earlier in the search, far from the final one. With the two compared states relaxed and with the full k-points, this state lies 19.2 meV per magnetic atom below parallel spins. The order that is lowest in the list ends 1.1 meV per magnetic atom above this one. The list leaves out further states, from +20 up. The atoms that count as magnetic here are 2/3 of the Ti.", "This order ends lower than in the list, after a relaxation that strains the crystal by up to 5.3% and shifts atoms by up to 0.05 Å."]}}